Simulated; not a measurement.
{"step": "MoCp2Cl2* + Zn* → MoCp2Cl* + ZnCl*", "covered_by": "Zn*, 25 in the cell, or 14.3 a nm²", "abbreviations": {"Cp": "cyclopentadienyl, C5H5"}, "face": "Mo(110)", "about": "Part of a network of reactions for the thermal atomic layer deposition of Mo on itself. The slab was cut from the crystal at rev-vdW-DF2's lattice (a = 3.149 Å), and is 6.7 Å thick, with its lowest 50% of atoms held. In rev-vdW-DF2's tests of this slab with Cl, CO and an adatom, a finer k-mesh than the energies' moved an energy of adsorption by up to 0.03 eV (1.5%), a wider cell (where the site was the same) by 0.02 eV (0.8%), and more held layers by 0.02 eV (0.9%), where the percentages are of those energies' mean size. ", "method": "Plane-wave PAW DFT in our DFT code. rev-vdW-DF2 made the structures and vibrations, from starts that learned potentials proposed, and r²SCAN+rVV10, optB88-vdW and RPBE are single points on those structures. optB88-vdW is close kin to rev-vdW-DF2, so their agreement shows little. RPBE has no dispersion, so it binds large fragments too weakly, to the slab and to each other. A star marks what is adsorbed. Energies are electronic, with no zero-point energy unless they say so. PET-MAD ran with D3 dispersion. The slab is Mo100, with its lowest 50 atoms held, in a cell of 1.75 nm² by 30 Å, with a dipole correction. Its k-mesh is 2×2 shifted for structures and 3×3 for energies, which are extrapolated from a Gaussian smearing of 0.2 eV. Each energy had a search for lower electronic states. rev-vdW-DF2's also tested for a magnet, and the other methods have spin only where it found one. In a bond or a structure the slab's atoms are marked (s) and the layer's (l), and z is from the slab's highest atom under the layer alone. Atoms count as bonded within 1.22 times the sum of their covalent radii plus 0.1 Å, and hollows of different stacking aren't told apart. Wavenumbers are with the slab held still, so by the reduced mass the stretch of a bond to one of its atoms is too low, by up to about half where that atom is much the lighter. The layer is held still too, so the stretch of a heavy atom's bond to one of its light atoms can be several times too low. The layer serves as the surface. Its atoms stay near their places in the lowest arrangement found in which all touch the slab, and none of the slab's moves by over about 1.8 Å. Each energy is taken against that layer alone. Whatever the equation names is added to the whole layer. Whether such a layer would form, or last at a process's temperature, isn't tested here. Each reactant and product is at its lowest found, in a cell of its own with the whole layer. But MoCp2Cl2* was sought by landing the free molecule, so a lower form may lie behind a barrier. A path may pass through such a form, and the values still count from the given one.", "the_layer_alone_in_rev-vdW-DF2": {"copies_by_their_bonds": {"Zn to 4 Mo": 25}, "contacts_of_bonding_length_between_copies": {"Zn–Zn": 50}}, "search": "The learned potential PET-MAD began 36 scans and 80 guesses with the bonds half made, and refined the lowest. DFT tried 3 of its lowest paths, and a lower one may exist. Moves between sites are taken to be faster than the step.", "known_errors": ["Against 15 barriers of small molecules on Ru, Rh, Ir and NiAl, derived from measurements (three are those of functionals that match molecular beams, one of them RPBE), the mean absolute error was 0.41 eV (46% of the mean size) in rev-vdW-DF2, 0.50 (55%) in r²SCAN+rVV10, 0.35 (39%) in optB88-vdW and 0.16 (18%) in RPBE. On average rev-vdW-DF2 put the 7 from the gas 0.56 eV (77%) too low, the 5 splittings on the surface 0.29 eV (31%) too low and the 3 recombinations 0.28 eV (22%) too high. In rev-vdW-DF2, 29 differences between them of over 0.2 eV (0.87 on average) were 58% off, and 86% had the right sign. So rev-vdW-DF2 missed our pass mark (0.2 eV and 25%, with differences under 50% off and 85% right in sign). RPBE met it. Trends between faces are barely tested. No measured case had a halogen, a precursor or a large ligand, or was on Mo or a silicide.", "In all 26 whole reactions that were checked against tabulated enthalpies (of metal halides, carbonyls and RuO₄), all four methods put the way from the gaseous precursor to the film too far uphill, by a mean 1.6 to 1.9 eV a molecule (47% to 57% of the mean size). Their spread doesn't show this error, and how it's shared among the steps is unknown.", "That check is of clean faces. Among spectators only two values were checked, water's binding among O on Ru and CO's barrier to burning among O on Rh (with 0.44 of a layer, against the measured 0.5), and the mean absolute error was 0.18 eV (20% of the mean size) in rev-vdW-DF2, 0.33 (37%) in r²SCAN+rVV10, 0.18 (21%) in optB88-vdW and 0.27 (30%) in RPBE. These are too few for a pass.", "A lower arrangement may exist. A fragment that is no step's reactant has seldom had such a start.", "Of 161 random states and tops on covered faces, a search twice as long from another seed found one lower by over 0.1 eV for 29 (18%), by 1.12 eV at most, and only a higher one for 25. It found one for 1 of the 2 that had none.", "In 14 random cases with no spin in the narrower cells, VASP's r²SCAN+rVV10 gave the saddles' heights over their two ends within 0.008 eV of this program's on average (1.0% of their mean size), and 0.04 eV at worst."], "outcome": "On the lowest proposed path DFT couldn't converge this step's saddle, so the barrier is only an estimate, which may be too high or too low. The top is no stationary point: DFT relaxed it with its reacting coordinates held where PET-MAD's path was highest, and with springs on any other bond within the adsorbate that was about to part. ", "in_rev-vdW-DF2": {"apart": {"MoCp2Cl2*": "Cl to 1 Zn (×2)", "Zn*": "Zn to 4 Zn"}, "at_the_top": {"bonds_to_the_slab_Å": {"Cl22–Zn(l)": [2.44], "Cl23–Zn(l)": [2.61], "Zn24–Zn(l)": [2.53, 2.56]}, "own_bonds_Å": {"Mo1–C2": 2.29, "Mo1–C4": 2.4, "C2–C4": 1.43, "Mo1–C6": 2.41, "C4–C6": 1.41, "Mo1–C8": 2.29, "C6–C8": 1.42, "Mo1–C10": 2.23, "C2–C10": 1.44, "C8–C10": 1.44, "Mo1–C12": 2.29, "Mo1–C14": 2.37, "C12–C14": 1.43, "Mo1–C16": 2.35, "C14–C16": 1.41, "Mo1–C18": 2.33, "C16–C18": 1.44, "Mo1–C20": 2.32, "C12–C20": 1.44, "C18–C20": 1.42, "Mo1–Cl22": 2.56, "Mo1–Cl23": 2.42}, "bader_charge_e": -0.13, "bader_charges_e": {"Mo1": 1.41, "C2": -0.14, "C4": -0.09, "C6": -0.09, "C8": -0.14, "C10": -0.14, "C12": -0.14, "C14": -0.09, "C16": -0.12, "C18": -0.12, "C20": -0.11, "Cl22": -0.59, "Cl23": -0.6, "Zn24": 0.06}, "work_function_eV": {"the_layer_alone": 4.58, "with_it": 2.94}, "wavenumbers_cm-1": "2 21 25 30 39 46 59 67 70 91 104 149 158 162 184 196 207 270 304 319 322 340 343 389 567 573 579 582 781 787 811 816 817 819 822 824 846 862 892 898 908 928 982 988 1000 1014 1045 1054 1056 1058 1106 1116 1245 1248 1338 1343 1351 1372 1403 1411 1414 1434 3113 3128 3132 3135 3142 3145 3150 3151 3160 3163"}}, "notes": ["The equation's Zn* is a further atom on the whole layer, which is often bound more weakly than the layer's own, and its coverage isn't the layer's. Handing the same piece to the layer's own atoms is another step, the plain splitting.", "MoCp2Cl2* is bound differently on the clean face (Mo to 1 Mo; C to 2 Mo (×2); C to 1 Mo (×3); H to 1 Mo; Cl to 2 Mo; Cl to 1 Mo), so the two faces' values are of unlike states.", "MoCp2Cl2* is taken as it lands from the gas, with no full bond from its Mo to the slab. A form with one may be much lower, and may be the one in which it lands on another face.", "Some of the clean face's values are from a cell of another width."], "doubts": ["Some of these results are doubtful; see the notes after them."], "notes_on_the_results": {"doubts": ["In rev-vdW-DF2 1 of 5 starts of MoCp2Cl2* on the clean face didn't stay as they were. The lowest of those became Mo(cyclo[CCHCHCHCH])CpCl* + Cl* + H*, 3.15 eV below the given state, which may be short-lived.", "On PET-MAD 28 of 64 starts of MoCp2Cl2* on the clean face broke up, so it may split as it lands. Its state is only the lowest that stayed whole."]}, "run_times": ["a search for a fragment's layers with the learned potential PET-MAD (137 atoms): 2,254 s on 16 vCPUs (AMD EPYC).", "anneals by molecular dynamics, and relaxations with a learned potential, and not DFT (125 atoms): 164 s on one shared H100.", "relaxations with a learned potential, and not DFT (125 atoms): 1 s on one shared H100.", "rev-vdW-DF2 relaxation of a slab in our DFT code (125 atoms): 340 s on 16 vCPUs (Intel Xeon).", "rev-vdW-DF2 single point on a slab in our DFT code, with a search for lower electronic states, 2 runs (125 atoms): 141 to 815 s each on 16 vCPUs (AMD EPYC, Intel Xeon).", "a search for a fragment's poses with the learned potential PET-MAD (148 atoms): 927 s on 16 vCPUs (Intel Xeon).", "a search for a step's saddles with the learned potential PET-MAD (149 atoms): 5,883 s on 16 vCPUs (AMD EPYC).", "a run of our DFT code that needed more memory, 6 runs (125 to 149 atoms): 448 to 1,739 s each on 16 vCPUs (Intel Xeon).", "rev-vdW-DF2 search for a saddle and its ends in our DFT code, with the learned potential PET-MAD choosing the steps (149 atoms): 20,481 s on 32 vCPUs (AMD EPYC).", "rev-vdW-DF2 single point on a slab in our DFT code, with a search for lower electronic states, 2 runs (125 to 149 atoms): 441 to 629 s each on 32 vCPUs (AMD EPYC, Intel Xeon).", "r²SCAN+rVV10 single point on a slab in our DFT code, with a search for lower electronic states, 2 runs (125 to 149 atoms): 1,088 to 1,490 s each on 16 vCPUs (AMD EPYC, Intel Xeon).", "optB88-vdW single point on a slab in our DFT code, with a search for lower electronic states, 2 runs (125 to 149 atoms): 257 to 307 s each on 16 vCPUs (Intel Xeon).", "RPBE single point on a slab in our DFT code, with a search for lower electronic states, 2 runs (125 to 149 atoms): 145 to 208 s each on 16 vCPUs (AMD EPYC, Intel Xeon).", "rev-vdW-DF2 force constants of an adsorbate by finite differences in our DFT code, 4 runs (149 atoms): 2,869 to 7,367 s each on 32 vCPUs (Intel Xeon)."]}